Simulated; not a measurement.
{"film": "amorphous InGaZnO₄ of low density (4.75 g/cm³)", "defect": "one H in an oxygen vacancy", "method": "Plane-wave PAW DFT in VASP 6.6.1, with the potentials In_d, Ga_d_GW, Zn, O and H, at 450 eV, in a periodic amorphous cell of about 72 metal atoms, made self-consistent at the one k-point (¼, ¼, ¼). Each run begins with a rough one in PBEsol, which in a charged cell gives a BRMIX warning, as it starts from neutral atoms. Every run is a single point at a structure that r²SCAN relaxed in our DFT code, in a cell that a learned potential had quenched. A defect's structure is a minimum from a search about one site. It needn't be the lowest there, nor its charge the stable one. The cell has one defect for about 100 O, and a uniform background cancels any charge. Its O are matched to the perfect film's by the least movement, which also names any vacant site, and a distance from the defect is from the nearest of that site and its H. r²SCAN and LAK are meta-GGAs, and HSE06 is a screened hybrid. A shift is a core electron's binding energy, as XPS sees it, less its element's mean in the perfect cell. An initial-state shift has no hole, and is that of the depth of r²SCAN's 1s level, for the metals too. A shift with the hole comes from the cost in total energy of taking an electron from one atom's O 1s, In 3d, Ga 2p or Zn 2p shell and out of the cell, while the valence electrons relax, without spin, and the atoms and the other core electrons are held. That cost less the 1s level's depth is set against its mean over eight O, or two atoms of that metal, drawn at random from the perfect cell, and the difference is added to the initial-state shift. A defect's cell is aligned with the perfect one on the levels of the half of the atoms that lie furthest from the defect. The atoms described are any hydroxyl's O, the nearest metal to any H on metal and, where electrons are trapped, the nearby metal or pair of metals whose spheres gain most s electrons in r²SCAN. Beside an H, those must also match the metals that hold the electrons in our DFT code. If that leaves no O or no metal, the most changed one is added, which is that within 4 Å whose 1s level the defect moves most, up or down. In, Ga and Zn count as bonded to O within 2.65, 2.35 and 2.5 Å, and to H within 2.45, 2.2 and 2.25, and H to O within 1.3.", "film's_making": "The film is modelled by 8 cubic, periodic and stoichiometric cells of 168 atoms, with no surface and no hydrogen of their own. A learned potential cooled each from a melt, at 10 K/ps from 1,900 to 700 K, in a swollen box that it then released, which left it less dense, with wider voids. r²SCAN relaxed the cells to zero pressure, though a cube keeps a shear stress of about 1 GPa, and aged them: it put a vacancy (neutral, and +2) or a proton at each O, or a hydride beside each metal atom, relaxed, undid that and relaxed again, and kept any form that was over 0.04 eV lower with no O–O or metal–metal bond. A wider search can still find lower ones. A sputtered or ALD film isn't made so, and its structure may differ.", "known_errors": "An initial-state shift can have the wrong sign beside a defect: in our first 450 or so defects, r²SCAN's hole added 0.4 to 1.0 eV at a hydroxyl, and took 0.3 to 1.0 eV from a metal with trapped electrons, 0.2 ± 0.1 from a hydride's metal and 0.1 ± 0.2 from an O beside a vacancy. Beside a charged defect that was alone, with no free carriers, the shifts would be roughly 0.2 eV higher for each positive charge and lower for each negative one, which can be 100% of them, and that isn't added. The few drawn atoms leave the zero of the shifts with a hole unsure by about 0.04 eV, or 8% of a shift of 0.5 eV. In five defects' cells, a cutoff of 600 eV or four k-points moved r²SCAN's shifts by at most 0.01 eV, or 2% of their mean size. Between gases, such shifts were within about 5% of those of PySCF with all electrons, though each metal had only two or three gases. No larger cell was tried, and no second code has repeated a film.", "lab_check": "Against hydroxyls' measured O 1s shifts in eight crystalline hydroxides and oxyhydroxides, r²SCAN's were 14% (0.16 eV) off on average, mostly too small, which passes our bar of 25%. LAK's and HSE06's were 12% off. In amorphous InGaZnO₄, ZnGa₂O₄ and ZnAl₂O₄, seven separations of O 1s from a metal's line, less the same in that metal's own oxide, were 92% (0.23 eV) off in r²SCAN, which misses that bar, though the sources themselves scatter by 0.1 to 0.3 eV. The shifts of metal–metal bonds in GaSe and InSe had the right sign and were 33% too small, but are too few for a test. No shift at a vacancy or a hydride was checked.", "series": "XPS shifts: single H atoms in oxygen vacancies in amorphous InGaZnO₄ of low density (4.75 g/cm³)", "cell": {"name": "cell 5, site 116", "atoms_with_no_defect": "In24 Ga24 Zn24 O96", "side_Å": 13.77, "film's_density_g/cm³": 4.75}, "charge": "+1", "hydrogen_is": "H on metal", "metals_about_the_vacant_site_in_the_perfect_film": "In3", "atoms_within_4_Å_of_the_defect_or_described_below,_by_their_numbers_in_this_cell,_xyz_in_Å": "the vacant site: -0.19 -0.07 -0.19; H 167: 0.00 0.00 0.00; In 16: -0.66 -0.77 1.53; In 15: 0.91 -0.80 -1.85; In 4: -0.64 1.99 -0.56; O 127: 0.33 1.18 -2.24; O 111: -2.47 -1.30 0.34; O 126: -0.34 2.40 1.46; O 125: 0.10 -2.63 1.25; O 107: 2.70 0.32 -1.13; O 104: -0.71 -2.32 -2.27; Zn 71: -3.32 0.36 -0.41; O 115: -2.63 2.13 -0.91; Zn 56: 0.07 -3.41 -0.57; O 105: 1.79 -2.65 -1.10; Zn 60: -2.57 -2.12 -1.47; O 152: -2.23 -0.03 2.70; O 98: 0.25 -0.52 3.46; In 3: 2.11 2.31 -1.86; O 92: 0.76 3.54 -0.70; O 153: 3.35 -0.91 1.29; O 150: -3.34 -0.50 -2.17", "atoms": [{"line": "O 1s of atom 127", "is": "the most changed O within 4 Å", "neighbours_(and_how_many_O_each_metal_has)": "In at 2.09 Å (4 O), In at 2.10 Å (5 O), In at 2.14 Å (5 O)", "from_the_defect_Å": 2.46, "in_the_perfect_film": "In at 2.08 Å (5 O), In at 2.16 Å (6 O), In at 2.17 Å (5 O)", "moved_from_there_Å": 0.28, "initial-state_shift_in_r²SCAN_eV": 0.15, "of_which_the_change_from_the_perfect_film_eV": 0.74, "shift_with_the_hole_eV": {"r²SCAN": -0.29, "LAK": -0.32, "HSE06": -0.24}}, {"line": "In 3d of atom 16", "is": "the nearest metal to an H on metal", "neighbours": "O at 2.03, 2.10, 2.15 and 2.23 Å; H at 1.83 Å; nearest metal Ga at 2.96 Å", "from_the_defect_Å": 1.83, "in_the_perfect_film": "O at 2.00, 2.08, 2.10, 2.15 and 2.25 Å; nearest metal Ga at 2.95 Å", "moved_from_there_Å": 0.17, "initial-state_shift_in_r²SCAN_eV": 0.1, "of_which_the_change_from_the_perfect_film_eV": 0.51, "shift_with_the_hole_eV": {"r²SCAN": -0.06, "LAK": -0.07, "HSE06": -0.05}}], "other_atoms_within_4_Å": {"columns": "the atom (and its neighbours), its distance from the defect in Å, its initial-state shift in r²SCAN, and the change in that from the perfect film, in eV", "rows": ["In 15 (5 O and 1 H, was 6 O) 2.12 0.60 0.71", "In 4 (4 O and 1 H, was 5 O) 2.14 0.28 0.84", "O 111 (In2Zn2) 2.64 -0.10 0.20", "O 126 (In2Ga) 2.83 -0.16 0.49", "O 125 (InGaZn, was In2GaZn) 2.92 -0.30 -0.53", "O 107 (In2Ga2) 2.95 -0.14 0.23", "O 104 (InGaZn2) 3.10 0.74 0.29", "Zn 71 (4 O) 3.17 0.22 0.07", "O 115 (InZn3) 3.37 0.68 0.28", "Zn 56 (4 O) 3.38 0.27 -0.11", "O 105 (InZn3) 3.38 0.32 0.12", "Zn 60 (4 O) 3.39 -0.03 0.07", "O 152 (In2Ga) 3.50 -0.40 0.09", "O 98 (InGa2) 3.51 -0.09 -0.04", "In 3 (5 O) 3.64 0.24 0.32", "O 92 (In2Ga) 3.69 -0.09 0.35", "O 153 (Ga2Zn) 3.70 -0.10 0.01", "O 150 (GaZn2) 3.74 -0.31 0.09"]}, "initial-state_shifts_in_r²SCAN_of_the_cell's_95_O": {"mean_change_from_the_perfect_film_of_the_13_within_4_Å_eV": 0.18, "greatest_eV": {"here": 0.93, "at_the_same_sites_in_the_perfect_film": 0.91}, "number_over_+0.8_eV": {"here": 4, "at_the_same_sites_in_the_perfect_film": 2}}, "rough_addition_to_the_shifts_beside_the_defect_if_it_were_alone,_with_no_background_or_free_carriers,_as_a_point_charge_in_the_film's_calculated_static_permittivity_eV": 0.3, "mean_seconds_for_one_hole_on_16_vCPUs,_with_the_last_two_starting_from_r²SCAN's_orbitals": {"the start in PBEsol": 288, "r²SCAN": 520, "LAK": 600, "HSE06": 3014}, "run_times": ["r²SCAN ground state, with core levels and field gradients, in VASP, 2 runs (168 atoms): 758 to 947 s each on 16 vCPUs (AMD EPYC, Intel Xeon).", "single points with a core hole in r²SCAN, then LAK, then HSE06, in VASP, 2 runs (168 atoms): 4,259 to 4,588 s each on 16 vCPUs (AMD EPYC).", "LAK ground state, with core levels and field gradients, in VASP (168 atoms): 824 s on 16 vCPUs (Intel Xeon).", "HSE06 ground state, with core levels and field gradients, in VASP (168 atoms): 3,264 s on 16 vCPUs (AMD EPYC)."]}